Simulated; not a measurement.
{"formula": "La2PtAu3", "space_group": "Pmm2", "property": "Bader charges", "method": {"name": "r²SCAN, with Bader's analysis of the density", "program": "our DFT code", "known_error": "In our tests on over 100 crystals, our DFT code's and VASP's mean charges of an element differed by 0.01 e in the median, and by about 0.3 e at most, in perchlorates, where our DFT code's match a calculation with all the electrons."}, "notes": ["Sites are numbered by element in the order of the structure's list, and are given only where an element's atoms differ by 0.05 e or more.", "A Bader charge is not an oxidation state: in a salt it's usually smaller, and in an alloy it also counts how the atoms share the space.", "Our own script averages the atoms' charges, and gives any maximum of the density on a bond between two like atoms of a non-metal or metalloid to those atoms.", "Electrons between the atoms, as in an electride, count as an atom's unless the density has a maximum there.", "The values leave out spin–orbit coupling."], "structure": {"cell": {"a": 3.79, "b": 4.385, "c": 8.716}, "sites": [["La", "1a", 0, 0, 0], ["La", "1b", 0, 0.5, 0.4708], ["Pt", "1c", 0.5, 0, 0.3405], ["Au", "1c", 0.5, 0, 0.6496], ["Au", "1d", 0.5, 0.5, 0.1508], ["Au", "1d", 0.5, 0.5, 0.8352]], "relaxed_in": "r²SCAN", "starting_structure": "a calculated one from the Alexandria database"}, "values": {"mean_charges_e": {"La": 1.69, "Pt": -1.03, "Au": -0.78}, "charges_of_unlike_sites_e": {"Au1": -0.72, "Au2": -0.84, "Au3": -0.78}, "mean_basin_volumes_Å3": {"La": 21.3, "Pt": 25.2, "Au": 25.7}}, "ground_state": {"method": "r²SCAN", "program": "our DFT code", "energy_above_hull_meV_per_atom": 27, "magnetic_order": "none"}, "run_times": {"this_property": ["Our DFT code, r²SCAN single point with Bader charges (6 atoms, 576 k-points): 45 s on 4 vCPUs (AMD EPYC)."]}}